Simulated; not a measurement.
{"formula": "Sc2NpPuO8", "space_group": "Cmmm", "property": "magnetic ordering temperature, exchange couplings and magnons", "method": {"name": "r²SCAN+U (U = 1 eV on Np and 1 eV on Pu) fit to collinear orders' energies, with a classical Monte Carlo", "program": "The DFT code and UppASD 6.0.2", "known_error": "Our tests had too few crystals with such spins to give its error."}, "notes": ["These values belong to the calculated collinear order, which may well not be the real one, and another order would have others.", "Because of the f moments of Np and Pu, none of the figures below is given as a value.", "The couplings are from the energies of collinear orders, with the relaxed crystal held. 15 runs were made, in cells of up to 24 atoms. The k-meshes have 32 to 72 points.", "The Curie–Weiss temperature is much rougher than an ordering temperature, and can have the wrong sign where couplings compete.", "With a U the couplings and magnons may still be too strong. Classical spins order too low, which can hide that in the temperature.", "The remaining notes are on the crystal's structure and ground state.", "The ground state's moments on neptunium and plutonium are the spins alone, without the orbital moments that spin–orbit coupling brings. The real moments on neptunium and plutonium, and their order, may be quite different, or they may vanish.", "With spin–orbit coupling a gap in r²SCAN+U is usually too narrow, so it needn't be nearer the real one than the gap without.", "r²SCAN+U can choose the wrong magnetic order, or give one to a crystal that really has none."], "caution": "The crystal's structure or ground state is in some doubt; see the notes after the results.", "values": {"curie_temperature_K": null}, "structure": {"cell": {"a": 6.814, "b": 6.872, "c": 6.842}, "sites": [["Sc", "4k", 0, 0, 0.2558], ["Np", "2b", 0.5, 0, 0], ["Pu", "2c", 0.5, 0, 0.5], ["O", "4g", 0.2014, 0, 0], ["O", "4h", 0.1856, 0, 0.5], ["O", "8n", 0, 0.3049, 0.2341]], "relaxed_in": "r²SCAN+U (U = 1 eV on Np and 1 eV on Pu)", "starting_structure": "a calculated one from the Alexandria database"}, "ground_state": {"method": "r²SCAN+U", "program": "dft", "energy_above_hull_meV_per_atom": 72, "magnetic_order": "ferromagnetic", "kind_of_order_is_decided_in_this_method": false}, "notes_on_the_results": {"notes": ["They are fitted to E = −Σ J e·e over pairs of unit vectors, so a positive J favours parallel spins. There are 7 couplings, out to 6.8 Å, which take in those of longer bonds. Of the couplings, 2 are too small to tell from none, and taken as none. The fit has no separate term for one bond within that reach, at 6.84 Å, so its coupling is either missing or taken in by others. The fit misses the energies by 0.05 meV per spin, where those energies span 22 meV per spin. The spins are Np 1.0 and Pu 4.0 μB, by the orders' net moments. Spin–orbit coupling is left out, and the functional describes the f moments of Np and Pu badly, so what follows may be far from the truth.", "The chief couplings in meV, each with the first atom's number of such neighbours: Np–Pu +10.2 (2 at 3.42 Å), +0.15 (8 at 5.93 Å); Np–Np −0.06 (4 at 4.84 Å), −0.6 (2 at 6.81 Å); Pu–Pu −0.05 (4 at 4.84 Å).", "All of one atom's couplings add up to: Np +20.2, Pu +21.3 meV.", "Cooled in UppASD, the model ends in a spiral with a period of about 19 Å, 0.18 meV per spin below this order. That gain is 1.7% of the cooled state's energy. In that state the Np–Pu pairs at 5.93 Å that are parallel in this order have a mean cosine of +0.42, and the Np–Np pairs at 6.81 Å that are parallel in this order have a mean cosine of −0.65.", "In a classical Monte Carlo (UppASD) the cooled state orders at 18 K, against 82 K in mean field. That state isn't the collinear order that was calculated. The Curie–Weiss temperature is +38 K for these classical spins.", "With the same couplings, quantum spins that all had one S would have mean-field and Curie–Weiss temperatures (S + 1)/S times as large as these classical ones. But the model's moments differ in size, and if the real spins do too, no such factor holds.", "The remaining notes are on the crystal's structure and ground state.", "The magnetic order is undecided, since the lowest states are too close to rank with confidence.", "The gap depends on the order: in r²SCAN+U and on the same k-points, another state, with opposed spins and no net moment, has a gap that is 0.13 eV wider."]}, "run_times": {"this_property": ["r²SCAN+U single point, 11 runs (spin-polarised): from 56 s to 2.2 min (both of those: 24 atoms, 36 k-points) on 4 vCPUs (Intel Xeon), summing to 17 min.", "r²SCAN+U single point, 4 runs (24 atoms, 36 k-points, spin-polarised): 8 to 27 s each on 16 vCPUs, summing to 65 s.", "UppASD, classical Heisenberg Monte Carlo temperature scan with the model's ground state (2 spins and 15 couplings per cell, supercells of some thousands of spins): 54 s on 16 vCPUs (AMD EPYC).", "Together these used 1.7 vCPU-hours."]}}